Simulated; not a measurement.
{"material": "amorphous Al₅₉Ba₁₄Hf₁₄Si₁₃ oxynitride with 48% N", "family": "amorphous high-κ oxides", "design": {"base": "Al", "second": "Si", "second_percent": 13, "third": "Hf", "third_percent": 14, "fourth": "Ba", "fourth_percent": 14, "nitrogen": 48}, "nominal_atomic_percent": {"Al": 26.08, "Ba": 6.19, "Hf": 6.19, "N": 26.78, "O": 29.01, "Si": 5.75}, "method": "The learned potential PET-MAD-S 1.6 cooled 6 melts of about 102 atoms (starting temperature 3400 to 4100 K) at 74 to 91 K/ps, with its pressure corrected to DFT's, to 45% of their starting temperature, and then to 300 K in a few ps. r²SCAN+rVV10 then relaxed each glass's atoms and volume at 0 K. Springs kept the hot anions from pairing. So fast a quench leaves more disorder than a real glass has, and the composition may really crystallise or unmix. VASP then calculated the cells in r²SCAN+rVV10 at one k-point, without spin. A cell counts as relaxed if no force is over 0.15 eV/Å. A learned potential proposes how the ions follow a strain or a field, and directions in which it slides are pinned. That can leave one cell's modulus a fifth too high. The moduli are Voigt's averages, an upper bound. Neighbours are counted within 1.32 times the cation's usual distance to its three nearest anions, and their means are over the cations. The mean bond length averages each kind of bond's median. The formation energy is from the elements' crystals and molecules, whose runs had their own cutoff and k-meshes, with no correction. The electrons' responses are plain r²SCAN's. The spectrum is of independent electrons on a finer mesh, with the empty bands raised by HSE06's shift. Tauc's line is fitted where α is 30,000 to 200,000 per cm, and no gap is given where it ends well below the cells' lowest transitions. The index is at 633 nm, from ε∞ in a finite field, with that spectrum's dispersion.", "check_against_measurements": {"summary": "Against measurements on dense films and bulk glasses of oxides and oxynitrides, this method's mean error, and its root-mean-square error in a change, were: density 1% low and 5% (45 cases); Young's modulus 18% low and 21% (29 cases); index 1% high and 3% (34 cases); dielectric constant κ 3% low and 37% (76 cases); Tauc gap 13% low and 23% (31 cases, and 1 with no value). Over amorphous materials of all sorts, they were 1% high and 2% for 50 bond lengths, and 1% high and 13% for 53 coordination numbers. No formation energy or thermal conductivity was compared.", "properties": {"density": {"bar": "met", "least_change_taken_as_resolved": "12%"}, "Young's modulus": {"bar": "missed, with an error in a change of 21% (23% among films), against a bar of 11% and 64% for predicting no change", "least_change_taken_as_resolved": "26%"}, "refractive index": {"bar": "missed, with an error in a change of 4.1% among films, against a bar of 3.5% and 19% for predicting no change", "least_change_taken_as_resolved": "7%"}, "dielectric constant κ": {"bar": "missed, with an error in a change of 37% (45% among films), against a bar of 15% and 90% for predicting no change", "least_change_taken_as_resolved": "57%"}, "Tauc gap": {"bar": "missed, with an error in a change of 23%, against a bar of 9% and 39% for predicting no change", "least_change_taken_as_resolved": "26%"}, "mean bond length": {"bar": "missed, with an error in a change of 2.7% among films, against a bar of 2% and 22% for predicting no change", "least_change_taken_as_resolved": "4%"}, "mean coordination number": {"bar": "missed, with an error in a change of 13% (15% among films), against a bar of 10% and 69% for predicting no change", "least_change_taken_as_resolved": "17%"}}}, "density_g_per_cm3": {"mean": 4.58, "standard_error": 0.021, "cells": 6}, "youngs_modulus_gpa": {"mean": 132.016, "standard_error": 6.359, "cells": 6}, "refractive_index": {"mean": 1.964, "standard_error": 0.007, "cells": 4}, "static_dielectric_constant": {"mean": 12.117, "standard_error": 0.203, "cells": 4}, "tauc_gap_ev": {"mean": 3.982, "standard_error": 0.1, "cells": 4}, "mean_coordination": {"mean": 4.81, "standard_error": 0.056, "cells": 6}, "mean_bond_length_angstrom": {"mean": 2.118, "standard_error": 0.012, "cells": 6}, "formation_energy_ev_per_atom": {"mean": -2.302, "standard_error": 0.011, "cells": 6}, "reuss_lower_bound_on_youngs_modulus_gpa": 123.101, "neighbours": {"Al": {"N": {"number": 2.22, "median_distance_angstrom": 1.865}, "O": {"number": 1.843, "median_distance_angstrom": 1.794}}, "Ba": {"N": {"number": 2.73, "median_distance_angstrom": 2.994}, "O": {"number": 5.378, "median_distance_angstrom": 2.868}}, "Hf": {"N": {"number": 3.184, "median_distance_angstrom": 2.14}, "O": {"number": 2.316, "median_distance_angstrom": 2.138}}, "N": {"Al": {"number": 2.166, "median_distance_angstrom": 1.865}, "Ba": {"number": 0.62, "median_distance_angstrom": 2.994}, "Hf": {"number": 0.742, "median_distance_angstrom": 2.14}, "Si": {"number": 0.485, "median_distance_angstrom": 1.729}}, "O": {"Al": {"number": 1.655, "median_distance_angstrom": 1.794}, "Ba": {"number": 1.124, "median_distance_angstrom": 2.868}, "Hf": {"number": 0.497, "median_distance_angstrom": 2.138}, "Si": {"number": 0.339, "median_distance_angstrom": 1.655}}, "Si": {"N": {"number": 2.257, "median_distance_angstrom": 1.729}, "O": {"number": 1.714, "median_distance_angstrom": 1.655}}}, "spectrum": {"note": "Near and below the gap it includes the defect states that so fast a quench leaves.", "photon_energy_ev": [3.0, 3.5, 4.0, 4.5, 5.0, 5.5, 6.0, 6.5, 7.0], "epsilon_2": [0.0, 0.002, 0.054, 0.26, 0.651, 1.307, 2.051, 2.522, 2.982]}, "notes_on_the_results": {"remarks": ["HSE06's highest filled and lowest empty levels at Γ, which may be a defect's, lie 3.80, 3.24, 3.26, 3.74 eV apart in the cells. It puts the six levels on each side of the gap 0.87 eV further apart, on average, than r²SCAN does.", "Tauc's line is fitted to the cells' mean r²SCAN spectrum of independent electrons, raised by that much, where α is 30,000 to 200,000 cm⁻¹. α first reaches 10,000 cm⁻¹ at 4.30 eV and 100,000 cm⁻¹ at 5.20 eV.", "The cells' own indices are 1.956, 1.982, 1.950, 1.969, and those cells' mean density is 4.579 g/cm³."]}, "run_times": ["melt and quench on the learned potential PET-MAD-S 1.6 (with VASP's single points, to correct its pressure), 6 runs (99 to 102 atoms): 6,360 to 7,064 s each on 4 vCPUs (AMD EPYC).", "r²SCAN+rVV10 relaxation in VASP, 6 runs (99 to 102 atoms): 376 to 716 s each on 16 vCPUs (AMD EPYC).", "r²SCAN response to a field in VASP, 4 runs (99 to 102 atoms): 1,175 to 1,687 s each on 16 vCPUs (AMD EPYC).", "r²SCAN+rVV10 force constants in VASP, 4 runs (99 to 102 atoms): 729 to 962 s each on 16 vCPUs (AMD EPYC).", "r²SCAN+rVV10 elastic constants in VASP, 6 runs (99 to 102 atoms): 966 to 1,246 s each on 16 vCPUs (AMD EPYC).", "HSE06 levels in VASP, 4 runs (99 to 102 atoms): 131 to 273 s each on 16 vCPUs (AMD EPYC, Intel Xeon).", "r²SCAN optical spectrum in VASP, 4 runs (99 to 102 atoms): 446 to 663 s each on 16 vCPUs (AMD EPYC, Intel Xeon)."]}